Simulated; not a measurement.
{"formula": "Pb3Mn3(TeO6)(PO4)2", "space_group": "P321", "property": "infrared spectrum", "method": {"name": "r²SCAN+U (U = 1.7 eV on Mn), from the harmonic vibrations at Γ and the Born charges, with those charges from Berry phases, and with the electronic permittivity in HSE06", "program": "dft", "known_error": "In our tests of r²SCAN on 200 measured infrared and Raman lines of 41 crystals, half of the frequencies were within 1.6% and nine in ten within 7%, soft ones worst, but no intensity was compared with a measurement; none of those tests was on a magnet."}, "notes": ["In our tests HSE06's electronic permittivity was 5% below the measured one in MnO, and 7 to 25% below PBEsol+U's in four oxides.", "By symmetry, the optical modes are 10A1, seen in Raman spectra alone; 12A2, seen in infrared spectra alone; and 22E, seen in both Raman and infrared spectra.", "Only a few kinds of bond are examined in naming a mode's motion, so it may also stretch others.", "The magnetic order has less symmetry than the atoms, and the modes are averaged over its domains, so any splitting that it causes is left out.", "The lines are at their harmonic, transverse frequencies. Stability away from Γ wasn't calculated. Intensities are areas, averaged over directions and for a mole of the formula as it's written. A relative one has the largest as 100, and is null where symmetry forbids the line. Brackets give the direction of the field that is absorbed. Only the main shares of the kinetic energy are given.", "The values leave out spin–orbit coupling.", "The remaining notes are on the crystal's structure and ground state.", "In our tests on oxides, the gap in r²SCAN with a U missed measured ones by 0.5 eV on average, and was about as often too wide as too narrow.", "With spin–orbit coupling a gap in r²SCAN+U is usually too narrow, so it needn't be nearer the real one than the gap without.", "r²SCAN+U can choose the wrong magnetic order, or give one to a crystal that really has none."], "caution": "Some of these results are doubtful; see the notes after them.", "structure": {"cell": {"a": 8.538, "c": 5.342}, "sites": [["Pb", "3e", 0.3981, 0, 0], ["Mn", "3f", 0.7471, 0, 0.5], ["P", "2d", "1/3", "2/3", 0.439], ["Te", "1a", 0, 0, 0], ["O", "2d", "1/3", "2/3", 0.7243], ["O", "6g", 0.0874, 0.2125, 0.7933], ["O", "6g", 0.2121, 0.7379, 0.329]], "relaxed_in": "r²SCAN+U (U = 1.7 eV on Mn)", "starting_structure": "a calculated one from the Materials Project"}, "values": {"infrared_active_lines": 34, "strongest_line_cm-1": 991, "its_intensity_km_per_mol": 2387, "total_intensity_km_per_mol": 15384, "highest_polar_longitudinal_frequency_cm-1": 1100, "lines": [{"frequency_cm-1": 21, "symmetry": "E (⊥ c)", "relative_intensity": 8, "raman_active": true, "kinetic_energy": "Pb 65%, O 27%"}, {"frequency_cm-1": 47, "symmetry": "E (⊥ c)", "relative_intensity": 0, "raman_active": true, "kinetic_energy": "Pb 78%"}, {"frequency_cm-1": 47, "symmetry": "A2 (∥ c)", "relative_intensity": 2, "raman_active": false, "kinetic_energy": "Pb 54%, O 34%"}, {"frequency_cm-1": 80, "symmetry": "A2 (∥ c)", "relative_intensity": 0, "raman_active": false, "kinetic_energy": "O 49%, Pb 21%, Te 19%"}, {"frequency_cm-1": 80, "symmetry": "E (⊥ c)", "relative_intensity": 0, "raman_active": true, "kinetic_energy": "O 49%, Mn 33%"}, {"frequency_cm-1": 87, "symmetry": "E (⊥ c)", "relative_intensity": 13, "raman_active": true, "kinetic_energy": "Pb 37%, O 35%"}, {"frequency_cm-1": 91, "symmetry": "A2 (∥ c)", "relative_intensity": 4, "raman_active": false, "kinetic_energy": "O 48%, Pb 30%"}, {"frequency_cm-1": 94, "symmetry": "A1", "relative_intensity": null, "raman_active": true, "kinetic_energy": "Pb 56%, O 35%"}, {"frequency_cm-1": 97, "symmetry": "A1", "relative_intensity": null, "raman_active": true, "kinetic_energy": "O 52%, Pb 29%"}, {"frequency_cm-1": 105, "symmetry": "E (⊥ c)", "relative_intensity": 0, "raman_active": true, "kinetic_energy": "O 48%, Mn 23%, Pb 22%"}, {"frequency_cm-1": 110, "symmetry": "A2 (∥ c)", "relative_intensity": 6, "raman_active": false, "kinetic_energy": "O 45%, Pb 33%"}, {"frequency_cm-1": 125, "symmetry": "E (⊥ c)", "relative_intensity": 27, "raman_active": true, "kinetic_energy": "O 56%, Mn 31%"}, {"frequency_cm-1": 151, "symmetry": "A2 (∥ c)", "relative_intensity": 11, "raman_active": false, "kinetic_energy": "O 56%, Mn 31%"}, {"frequency_cm-1": 153, "symmetry": "E (⊥ c)", "relative_intensity": 4, "raman_active": true, "kinetic_energy": "O 51%, Pb 19%, Te 17%"}, {"frequency_cm-1": 159, "symmetry": "A1", "relative_intensity": null, "raman_active": true, "kinetic_energy": "O 43%, Mn 37%"}, {"frequency_cm-1": 197, "symmetry": "E (⊥ c)", "relative_intensity": 11, "raman_active": true, "kinetic_energy": "O 53%, Mn 35%"}, {"frequency_cm-1": 208, "symmetry": "A1", "relative_intensity": null, "raman_active": true, "kinetic_energy": "O 47%, Mn 39%"}, {"frequency_cm-1": 221, "symmetry": "E (⊥ c)", "relative_intensity": 0, "raman_active": true, "kinetic_energy": "Mn 64%, O 27%"}, {"frequency_cm-1": 231, "symmetry": "A2 (∥ c)", "relative_intensity": 4, "raman_active": false, "kinetic_energy": "Mn 72%, O 18%"}, {"frequency_cm-1": 243, "symmetry": "E (⊥ c)", "relative_intensity": 16, "raman_active": true, "kinetic_energy": "O 77%"}, {"frequency_cm-1": 260, "symmetry": "A1", "relative_intensity": null, "raman_active": true, "kinetic_energy": "O 90%"}, {"frequency_cm-1": 279, "symmetry": "E (⊥ c)", "relative_intensity": 14, "raman_active": true, "kinetic_energy": "O 60%, Mn 34%"}, {"frequency_cm-1": 317, "symmetry": "E (⊥ c)", "relative_intensity": 2, "raman_active": true, "kinetic_energy": "O 71%, Te 23%"}, {"frequency_cm-1": 331, "symmetry": "A2 (∥ c)", "relative_intensity": 0, "raman_active": false, "kinetic_energy": "Mn 40%, Te 39%, O 21%"}, {"frequency_cm-1": 417, "symmetry": "E (⊥ c)", "relative_intensity": 10, "raman_active": true, "kinetic_energy": "O 95%", "motion": "bends PO₄ groups"}, {"frequency_cm-1": 431, "symmetry": "E (⊥ c)", "relative_intensity": 4, "raman_active": true, "kinetic_energy": "O 93%", "motion": "bends PO₄ groups"}, {"frequency_cm-1": 462, "symmetry": "E (⊥ c)", "relative_intensity": 5, "raman_active": true, "kinetic_energy": "O 96%"}, {"frequency_cm-1": 477, "symmetry": "A2 (∥ c)", "relative_intensity": 46, "raman_active": false, "kinetic_energy": "O 91%", "motion": "stretches Mn–O"}, {"frequency_cm-1": 520, "symmetry": "E (⊥ c)", "relative_intensity": 83, "raman_active": true, "kinetic_energy": "O 79%"}, {"frequency_cm-1": 541, "symmetry": "E (⊥ c)", "relative_intensity": 18, "raman_active": true, "kinetic_energy": "O 69%, P 30%", "motion": "bends PO₄ groups"}, {"frequency_cm-1": 546, "symmetry": "A1", "relative_intensity": null, "raman_active": true, "kinetic_energy": "O 98%"}, {"frequency_cm-1": 572, "symmetry": "E (⊥ c)", "relative_intensity": 24, "raman_active": true, "kinetic_energy": "O 77%, P 16%", "motion": "bends PO₄ groups"}, {"frequency_cm-1": 579, "symmetry": "A2 (∥ c)", "relative_intensity": 31, "raman_active": false, "kinetic_energy": "O 76%, P 21%", "motion": "bends PO₄ groups"}, {"frequency_cm-1": 591, "symmetry": "A1", "relative_intensity": null, "raman_active": true, "kinetic_energy": "O 80%, P 19%", "motion": "bends PO₄ groups"}, {"frequency_cm-1": 609, "symmetry": "E (⊥ c)", "relative_intensity": 18, "raman_active": true, "kinetic_energy": "O 97%", "motion": "stretches Te–O and Mn–O"}, {"frequency_cm-1": 625, "symmetry": "A2 (∥ c)", "relative_intensity": 25, "raman_active": false, "kinetic_energy": "O 88%", "motion": "stretches Te–O"}, {"frequency_cm-1": 686, "symmetry": "E (⊥ c)", "relative_intensity": 20, "raman_active": true, "kinetic_energy": "O 94%", "motion": "stretches Te–O and Mn–O"}, {"frequency_cm-1": 711, "symmetry": "A1", "relative_intensity": null, "raman_active": true, "kinetic_energy": "O 99%", "motion": "stretches Te–O and Mn–O"}, {"frequency_cm-1": 939, "symmetry": "A1", "relative_intensity": null, "raman_active": true, "kinetic_energy": "O 100%", "motion": "stretches P–O symmetrically"}, {"frequency_cm-1": 940, "symmetry": "A2 (∥ c)", "relative_intensity": 0, "raman_active": false, "kinetic_energy": "O 99%", "motion": "stretches P–O symmetrically"}, {"frequency_cm-1": 979, "symmetry": "E (⊥ c)", "relative_intensity": 44, "raman_active": true, "kinetic_energy": "O 58%, P 41%", "motion": "stretches P–O antisymmetrically"}, {"frequency_cm-1": 991, "symmetry": "E (⊥ c)", "relative_intensity": 100, "raman_active": true, "kinetic_energy": "O 60%, P 40%", "motion": "stretches P–O antisymmetrically"}, {"frequency_cm-1": 1049, "symmetry": "A2 (∥ c)", "relative_intensity": 92, "raman_active": false, "kinetic_energy": "O 56%, P 44%", "motion": "stretches P–O antisymmetrically"}, {"frequency_cm-1": 1059, "symmetry": "A1", "relative_intensity": null, "raman_active": true, "kinetic_energy": "O 56%, P 44%", "motion": "stretches P–O antisymmetrically"}]}, "ground_state": {"method": "r²SCAN+U", "program": "dft", "energy_above_hull_meV_per_atom": 5, "magnetic_order": "ferrimagnetic", "kind_of_order_is_decided_in_this_method": false}, "notes_on_the_results": {"notes": ["The second strongest line, at 1049 cm⁻¹, is 92% as strong as the strongest, so a small error could make them change places.", "The Born charges, as means over directions and each element's atoms, are 3.08 for Pb, 2.33 for Mn, 3.59 for P, 4.61 for Te and −2.00 for O. A line's dipole needn't follow from the mean Born charges, since their principal values run from −2.78 to −1.19 for O.", "The polar mode at 21 cm⁻¹ is so soft that a small error in the forces would move it far.", "The stiffness against its softest strain is too small, or too uncertain, to tell whether the structure is mechanically stable.", "The remaining notes are on the crystal's structure and ground state.", "The magnetic order is undecided, since the lowest states are too close to rank with confidence.", "The gap depends on the order: in r²SCAN+U and on the same k-points, another state, with opposed spins and no net moment, has a gap that is 0.08 eV wider."]}, "run_times": {"this_property": ["r²SCAN+U finite-difference Γ-point phonons with their ground state (23 atoms, 60 k-points, spin-polarised): 55 min on 16 vCPUs (Intel Xeon).", "r²SCAN+U single point with Berry-phase polarisation, 70 runs (23 atoms, 96 k-points, spin-polarised): 24 s to 1.9 min each on 16 vCPUs, summing to 72 min.", "HSE06 single point (23 atoms, 16 k-points, spin-polarised): 95 s on 16 vCPUs (Intel Xeon).", "HSE06 DFPT permittivity and Born charges with their ground state (23 atoms, 16 k-points, further k-points of its own for the field's response, spin-polarised): 13 min on 32 vCPUs (Intel Xeon).", "Together these used 41 vCPU-hours."]}}